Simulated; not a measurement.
{"formula": "RbGdO2", "space_group": "R-3m", "property": "band gap and magnetic moments under pressure", "method": {"name": "r²SCAN, from cells of slightly less and more volume with the shape and atoms relaxed, at 0 K", "program": "dft", "known_error": "In our tests of r²SCAN on nine mostly stiff crystals without moments, the gap's dE/d ln V was on average 1.0 eV from the measured one and its dE/dP 7 meV per GPa, though a soft crystal's error per GPa can be many times that, and those tests say nothing of a magnet's slopes."}, "notes": ["The remaining notes are on the crystal's structure and ground state.", "The gap in r²SCAN is typically 20 to 30% too narrow, by our tests.", "r²SCAN can choose the wrong magnetic order, or give one to a crystal that really has none."], "caution": "Some of these results are doubtful; see the notes after them.", "values": {"gap_slope_with_pressure_meV_per_GPa": -5.8, "gap_slope_with_log_volume_eV": 0.47, "least_direct_gap_slope_with_log_volume_eV": 0.52, "log_moment_slope_with_log_volume": 0.01, "hydrostatic_bulk_modulus_GPa": 82.4}, "structure": {"cell": {"a": 3.542, "c": 19.568}, "sites": [["Rb", "3a", 0, 0, 0], ["Gd", "3b", 0, 0, 0.5], ["O", "6c", 0, 0, 0.2261]], "relaxed_in": "r²SCAN", "starting_structure": "a measured one from the Crystallography Open Database"}, "ground_state": {"method": "r²SCAN", "program": "dft", "energy_above_hull_meV_per_atom": 0, "band_gap_eV": 3.84, "magnetic_order": "antiferromagnetic"}, "notes_on_the_results": {"notes": ["With 2% less and more volume (steps of 0.02 in ln V), and the shape and atoms relaxed, in the same magnetic order, the pressure changes by +1.72 and −1.57 GPa, which is a bulk modulus of 82.4 GPa. Each 1% of volume changes a by 0.28% and c by 0.44%.", "The r²SCAN gap changes by −12 meV when squeezed and by +7 meV when stretched, so dE/d ln V is 0.47 eV and dE/dP is −5.8 meV per GPa. The two sides differ, so that slope is rough.", "The least direct gap changes by −13 meV when squeezed and by +7 meV when stretched, so its dE/d ln V is 0.52 eV and its dE/dP is −6.3 meV per GPa. The two sides differ, so that slope is rough.", "The integral of the spin density's size, which is 1.76 μB per atom, changes by −0.03% when squeezed and by +0.03% when stretched, so d ln m/d ln V is 0.01.", "A slope of under 1 eV in the volume is within the method's error, so even its sign is unsure."]}, "run_times": {"this_property": ["r²SCAN relaxation in a fixed cell, 7 runs (8 atoms, 270 k-points, spin-polarised): from 9 s (1 step) to 18 s (3 steps) on 16 vCPUs (AMD EPYC), summing to 1.7 min.", "r²SCAN single point with band energies, 3 runs (8 atoms, 270 k-points, bands at 45 k-points, spin-polarised): 8 to 13 s each on 16 vCPUs (AMD EPYC), summing to 31 s.", "Together these used 36 vCPU-minutes."]}}